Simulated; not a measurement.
{"formula": "Li8AuIn2", "space_group": "R-3m", "property": "electric field gradients and quadrupole couplings", "method": {"name": "r²SCAN", "program": "dft", "known_error": "These runs use's own PAW data, which differ from the ground state's."}, "notes": ["The gradients are for atoms at rest. Vzz is the tensor's principal value of largest size. A coupling is the size of eQVzz/h, for the isotope's tabulated quadrupole moment Q (Stone, IAEA, INDC(NDS)-0833, 2021). A site's number counts its element's sites in the structure's order.", "Spin–orbit coupling is left out, which can move the gradients at and beside Au and In. In our tests it moved some heavy elements' by next to nothing, and Bi's in Bi₂Se₃ by over half."], "caution": "Some of these results are doubtful; see the notes after them.", "values": {"sites": {"Li1": {"Vzz_1e21_V_per_m2": 0.0}, "Li2": {"Vzz_1e21_V_per_m2": 0.02}, "Li3": {"Vzz_1e21_V_per_m2": -0.02}, "Li4": {"Vzz_1e21_V_per_m2": 0.0}, "Au": {"Vzz_1e21_V_per_m2": 11.0, "asymmetry": 0.0, "Vzz_axis": "along c (towards a neighbouring Li)", "isotope": "197Au", "quadrupole_coupling_size_MHz": 145, "highest_NQR_line_MHz": 72.7}, "In": {"Vzz_1e21_V_per_m2": null}}}, "structure": {"cell": {"a": 4.633, "c": 30.689}, "sites": [["Li", "6c", 0, 0, 0.0849], ["Li", "6c", 0, 0, 0.1751], ["Li", "6c", 0, 0, 0.2678], ["Li", "6c", 0, 0, 0.3593], ["Au", "3a", 0, 0, 0], ["In", "6c", 0, 0, 0.4527]], "relaxed_in": "r²SCAN", "starting_structure": "a calculated one from the Open Quantum Materials Database"}, "ground_state": {"method": "r²SCAN", "program": "dft", "energy_above_hull_meV_per_atom": 9, "magnetic_order": "none"}, "notes_on_the_results": {"notes": ["In 10²¹ V/m², Vzz comes out as −2.32 (asymmetry 0.00) at In. That isn't given as a value, since it changes much with the k-points.", "At Au, a coarser mesh of k-points changes the gradient by 11%.", "By Löwdin's projections in the DFT code, Au's d orbitals hold 9.88 electrons, and dxy + dx²−y² − (dxz + dyz)/2 − dz² is 0.00, with z along the axis of Vzz. These counts move charge from anions to cations, so they compare only between sites with like neighbours, and to about 0.03 electron. A positive imbalance makes Vzz more positive, but uneven p orbitals, which aren't counted, often outweigh it.", "At Li1 and Li4, Vzz is under 0.005 in size, and is counted as zero.", "The gradient at Au is less sure than the known error says. Those of linear gold(I) were 11 to 38% too small, and those of square-planar gold(III) up to 1.9 mm/s off, most of all where the measured one is near zero.", "At Li2 and Li3, a coarser mesh of k-points may change the gradient by up to a quarter, or by 0.04 × 10²¹ V/m² where it is small.", "At Li2 the asymmetry comes out as 0.00, and 7Li's coupling and highest NQR line as 0.018 and 0.009 MHz. Only Vzz is given as a value, and it shows only that the gradient is near zero, since in a metal so small a one may be mostly the k-mesh's noise.", "At Li3 the asymmetry comes out as 0.00, and 7Li's coupling and highest NQR line as 0.015 and 0.007 MHz. Only Vzz is given as a value, and it shows only that the gradient is near zero, since in a metal so small a one may be mostly the k-mesh's noise."]}, "run_times": {"this_property": ["r²SCAN single point with electric field gradients (11 atoms, 1,323 k-points): 40 s on 4 vCPUs (Intel Xeon).", "r²SCAN single point with electric field gradients on a coarser k-mesh as a check (11 atoms, 578 k-points): 8 s on 4 vCPUs (Intel Xeon).", "r²SCAN single point (11 atoms, 578 k-points): 26 s on 4 vCPUs (Intel Xeon).", "Together these used 4.9 vCPU-minutes."]}}